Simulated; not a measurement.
{"subject": "A step of wet etching: the Ge–Ge bond of GeH₂(GeH₃)–GeH₃, attacked in water by H₃PO₄, with 3 further water molecules", "context": "The cluster is a free molecule that stands for one site of germanium, with no lattice to hold it. The etchant is met in hot phosphoric acid. Clusters and etchants are crossed systematically, so this needn't be a workable etch, and one step's rate isn't a film's etch rate.", "cluster_smiles": "[GeH3][GeH2:1][GeH3:2]", "etchant_smiles": "[OH:3]P(O)(O)=O", "numbered_atoms": "1 is the centre, 2 leaves it, and 3 or an atom like it attacks. Protons on N, O, S and halogens are free to move, so the names are of the starting forms.", "total_charge": 0, "method": {"search": "A learned potential (OrbMol-v2), with a correction for the solvent that we fitted to DFT, searched at random for the complexes, intermediates and saddles, with protons passing directly or by way of the other molecules. It kept only paths on which the named etchant breaks the named bond, though a water may bind the centre too, and which leave the cluster's other bonds whole. So an attack by another of the molecules, on another bond or on a capping group may be faster. Most of that search ran on a quicker network that we taught to copy the potential, which then refined the lowest. All structures are closed shells, so no path by way of radicals, or of the solid's own electrons and holes, was searched.", "structures_and_vibrations": "B3LYP-D4 in PySCF, in a C-PCM continuum of water with SMD's radii (but at least 2 Å for metals), then converged the lowest candidates, followed each saddle downhill to both its ends by relaxations in short steps, and gave the vibrations, by differences of its forces. Its basis is def2-SVP on H to F, and def2-TZVP on heavier atoms without the main groups' f functions, with diffuse functions on N, chalcogens and halogens. Every structure, vibration and energy here is from DFT or beyond. ", "energies": "Final energies are single points by PySCF, in the def2-TZVPD basis with density fitting, in SMD's continuum of water at 25 °C, with SMD18's radii for Br and I and at least 2 Å for each metal. Elements past Kr have def2's scalar-relativistic core potentials, and there is no other relativity, no spin–orbit coupling and no counterpoise correction. The second continuum is C-PCM, with 1.2 times the van der Waals radii (1.32 Å for H, and at least 2.4 Å for metals) and no surface tensions. The values in a vacuum are on the same structures. There most ions with two or more negative charges don't bind their last electrons, which only the basis holds in. CCSD(T) is a composite estimate of its basis limit in a vacuum, with ωB97M-V's solvation energy added: Hartree–Fock in quadruple zeta, MP2's correlation extrapolated from triple and quadruple zeta (both by PySCF), and Psi4's DLPNO-CCSD(T) less its local MP2 in triple zeta, with its normal cut-offs, but for a tight one on pairs and looser ones on triples. The bases are jun-cc-pV(n+d)Z for H, B to F and Al to Cl, cc-pwCVnZ for the d block, and aug-cc-pwCVnZ less its highest diffuse shell for the heavier p block, with core potentials from Cu on. The d block's outer cores and the heavier p block's d shells are correlated, and other cores are frozen. On 14 small reactions of ours, the local approximation was 0.014 eV (0.6% of their mean size) from canonical CCSD(T) on average, and at most 0.04 eV (3%), and bound every complex a little too weakly.", "charges_and_bond_orders": "Charges, Wiberg's bond orders (both in intrinsic atomic orbitals) and frontier levels are ωB97M-V's in SMD. Atoms are numbered by their lines in that point's own structure, and angles are in degrees.", "free_energies": "A free energy adds to each method's energy the zero-point and thermal terms of a rigid rotor and harmonic oscillator, with Grimme's free-rotor entropy for soft modes, at 1 mol/L. Each state is the lowest arrangement that was found for it, with no symmetry number or entropy of conformers, so values are for one bond. Changes of conformer and of hydrogen bonds, the moves of protons away from an intermediate's centre or within the reactants' and products' complexes, and a metal's uptake of water are all taken to be fast.", "barriers_and_rates": "The barrier is the largest rise in free energy along the path, from the separate reactants, their complex, or any intermediate that is reached before that rise's top. B3LYP-D4, with estimated thermal terms, judges which minima off the path are so reached. But where such a minimum seemed deep enough to raise the barrier, and its way in lay within about 30 kJ/mol of that top, ωB97M-V at 25 °C settles it for all methods. Every method's barrier is along the path that is lowest by ωB97M-V, which needn't be its own lowest. Rates are Eyring's, with no tunnelling or recrossing. The continuum is that of pure water at 25 °C at every temperature, which is a rough stand-in for a hot or concentrated bath, and its own entropy is counted in the energy. Bringing molecules together costs a gas's entropy here, so a barrier from the separate reactants probably grows too fast with temperature, by roughly 15 kJ/mol in 100 K, and these rates give no reliable activation energy."}, "known_errors": "These calculations missed their check against measurements, in every method. On 31 measured rates of molecules in water, ωB97M-V's barriers are 13 kJ/mol (17%) off on average, which is over a hundredfold in rate. It orders 49 of 53 clearly different pairs of molecules' rates rightly, but its differences are about as far off as the measured ones are large. Against 19 etch rates of Si, Ge and their compounds, each taken as one site's barrier, it's 27 kJ/mol (30%) off, and orders only 16 of 21 clear pairs rightly, so it doesn't predict selectivities. Its 22 activation energies are 30 kJ/mol (51%) too low on average. No molecule tested an oxidation, fluoride's attack on Si, or any bond of Si or Ge but Si–O, and nothing tested HfO₂, ZrO₂, a low-k film or any III–V compound but AlN. For bonds of Ge, ωB97M-V rightly makes SiGe slower than Si in TMAH, but with a barrier 40 kJ/mol (46%) too high. That of Ge in H₂O₂ is 57 (83%) too high, which wrongly makes it slower than Si there, though it really etches far faster. In our own tests, three new searches in place of the one, with an earlier and less thorough way of following them up, moved 102 barriers by 4 kJ/mol (6%) on average, 13 of them by over 10, and by at most 26. Converging and vibrating the structures again in a triple-zeta basis on every atom moved 21 smaller cases' barriers by 1.2 kJ/mol (1.4%) on average, and by at most 4. The forces leave out the grid's response. Adding it, on a finer grid, moved 34 structures' free energies by 0.3 kJ/mol on average (0.4% of a typical barrier), and by at most 3.", "separate_reactants": {"about": "The zero of every level is the cluster alone at 1 mol/L, and the etchant together with its waters at 1 mol/L, each in the continuum.", "cluster": {"centre": "Ge2", "centre's_charge": 0.15, "centre's_neighbours": [{"atoms": "Ge2–Ge3", "group": "GeH₃, which leaves", "length_ang": 2.437, "bond_order": 0.99, "charge": 0.28}, {"atoms": "Ge2–Ge1", "group": "GeH₃", "length_ang": 2.437, "bond_order": 0.99, "charge": 0.28, "angle_from_the_leaving_atom": 111}, {"atoms": "Ge2–H7", "group": "H", "length_ang": 1.546, "bond_order": 0.97, "charge": -0.08, "angle_from_the_leaving_atom": 110}, {"atoms": "Ge2–H8", "group": "H", "length_ang": 1.546, "bond_order": 0.97, "charge": -0.08, "angle_from_the_leaving_atom": 110}], "highest_filled_eV": -9.348, "lowest_empty_eV": 1.337}, "etchant_with_its_waters": {"molecules": "H₃PO₄ + 3 H₂O", "highest_filled_eV": -11.023, "imaginary_modes_counted_as_real_per_cm": ["14i"]}}, "mechanism": "direct: no adduct of the new group was found to lie on the path", "lowest_path_found": [{"point": "the reactants' complex", "molecules": "H₃PO₄ + Ge₃H₈ + 3 H₂O", "free_energy_at_25_C_kJ_per_mol": {"ωB97M-V": 29.9, "PBE0-D3(BJ)": 28.0, "r²SCAN-D4": 30.0, "LC-ωPBE-D3(BJ)": 28.3, "ωB97M-V in C-PCM": 41.5}, "energy_without_thermal_terms_by_ωB97M-V_kJ_per_mol": -31.1, "centre": "Ge2", "centre's_charge": 0.14, "centre's_neighbours": [{"atoms": "Ge2–Ge3", "group": "GeH₃, which leaves", "length_ang": 2.436, "bond_order": 1.0, "charge": 0.27}, {"atoms": "Ge2–Ge1", "group": "GeH₃", "length_ang": 2.436, "bond_order": 0.99, "charge": 0.27, "angle_from_the_leaving_atom": 112}, {"atoms": "Ge2–H15", "group": "H", "length_ang": 1.548, "bond_order": 0.96, "charge": -0.08, "angle_from_the_leaving_atom": 109}, {"atoms": "Ge2–H16", "group": "H", "length_ang": 1.542, "bond_order": 0.96, "charge": -0.09, "angle_from_the_leaving_atom": 110}]}, {"point": "saddle 1", "what": "Between the two ends of its descents, Ge2–O8 forms, Ge2–Ge3 breaks and H21 moves from O6 to O11.", "unstable_mode_per_cm": "109i", "that_mode_mostly_changes": ["Ge2–Ge3"], "free_energy_at_25_C_kJ_per_mol": {"ωB97M-V": 169.1, "PBE0-D3(BJ)": 168.2, "r²SCAN-D4": 166.1, "LC-ωPBE-D3(BJ)": 180.6, "ωB97M-V in C-PCM": 182.2}, "energy_without_thermal_terms_by_ωB97M-V_kJ_per_mol": 114.2, "centre": "Ge2", "centre's_charge": 0.64, "centre's_neighbours": [{"atoms": "Ge2–Ge3", "group": "GeH₃, which leaves", "length_ang": 3.558, "bond_order": 0.07, "charge": -0.39}, {"atoms": "Ge2–Ge1", "group": "GeH₃", "length_ang": 2.434, "bond_order": 0.97, "charge": 0.28, "angle_from_the_leaving_atom": 76}, {"atoms": "Ge2–O8", "group": "O(P)", "length_ang": 1.915, "bond_order": 0.57, "charge": -0.94, "hydrogen_bonds_accepted": 0, "angle_from_the_leaving_atom": 166}, {"atoms": "Ge2–H15", "group": "H", "length_ang": 1.527, "bond_order": 0.94, "charge": -0.08, "angle_from_the_leaving_atom": 69}, {"atoms": "Ge2–H16", "group": "H", "length_ang": 1.534, "bond_order": 0.96, "charge": -0.07, "angle_from_the_leaving_atom": 93}], "other_changing_bonds": [{"atoms": "O6–H21", "length_ang": 1.437, "bond_order": 0.23}, {"atoms": "O11–H21", "length_ang": 1.053, "bond_order": 0.59}], "other_imaginary_modes_counted_as_real_per_cm": ["14i"]}, {"point": "intermediate 1", "what": "an intermediate with the bond broken and a new group on the centre", "molecules": "Ge₂H₇PO₄ + GeH₃⁻ + H₃O⁺ + 2 H₂O", "free_energy_at_25_C_kJ_per_mol": {"ωB97M-V": 160.0, "PBE0-D3(BJ)": 154.8, "r²SCAN-D4": 152.4, "LC-ωPBE-D3(BJ)": 172.7, "ωB97M-V in C-PCM": 168.0}, "energy_without_thermal_terms_by_ωB97M-V_kJ_per_mol": 108.7, "centre": "Ge2", "centre's_charge": 0.69, "centre's_neighbours": [{"atoms": "Ge2–Ge3", "group": "GeH₃, which leaves", "length_ang": 7.054, "bond_order": 0, "charge": -0.3}, {"atoms": "Ge2–Ge1", "group": "GeH₃", "length_ang": 2.439, "bond_order": 0.97, "charge": 0.28, "angle_from_the_leaving_atom": 70}, {"atoms": "Ge2–O8", "group": "O(P)", "length_ang": 1.881, "bond_order": 0.61, "charge": -0.94, "hydrogen_bonds_accepted": 0, "angle_from_the_leaving_atom": 43}, {"atoms": "Ge2–H15", "group": "H", "length_ang": 1.537, "bond_order": 0.95, "charge": -0.08, "angle_from_the_leaving_atom": 102}, {"atoms": "Ge2–H16", "group": "H", "length_ang": 1.534, "bond_order": 0.95, "charge": -0.07, "angle_from_the_leaving_atom": 135}], "imaginary_modes_counted_as_real_per_cm": ["17i"]}, {"point": "saddle 2", "what": "Between the two ends of its descents, H23 moves from O9 to Ge3.", "unstable_mode_per_cm": "697i", "that_mode_mostly_changes": ["O9–H23", "Ge3–H23"], "free_energy_at_25_C_kJ_per_mol": {"ωB97M-V": 152.6, "PBE0-D3(BJ)": 146.9, "r²SCAN-D4": 142.0, "LC-ωPBE-D3(BJ)": 161.8, "ωB97M-V in C-PCM": 158.1}, "energy_without_thermal_terms_by_ωB97M-V_kJ_per_mol": 110.9, "note": "By ωB97M-V, with the thermal terms, it lies under a neighbouring minimum, and so is no barrier from that side.", "centre": "Ge2", "centre's_charge": 0.69, "centre's_neighbours": [{"atoms": "Ge2–Ge3", "group": "GeH₃, which leaves", "length_ang": 7.037, "bond_order": 0, "charge": -0.18}, {"atoms": "Ge2–Ge1", "group": "GeH₃", "length_ang": 2.439, "bond_order": 0.97, "charge": 0.28, "angle_from_the_leaving_atom": 70}, {"atoms": "Ge2–O8", "group": "O(P)", "length_ang": 1.881, "bond_order": 0.61, "charge": -0.94, "hydrogen_bonds_accepted": 0, "angle_from_the_leaving_atom": 43}, {"atoms": "Ge2–H15", "group": "H", "length_ang": 1.537, "bond_order": 0.95, "charge": -0.08, "angle_from_the_leaving_atom": 102}, {"atoms": "Ge2–H16", "group": "H", "length_ang": 1.534, "bond_order": 0.95, "charge": -0.07, "angle_from_the_leaving_atom": 135}], "other_changing_bonds": [{"atoms": "Ge3–H23", "length_ang": 1.933, "bond_order": 0.45}, {"atoms": "O9–H23", "length_ang": 1.167, "bond_order": 0.46}]}, {"point": "the products' complex", "molecules": "Ge₂H₇PO₄ + GeH₄ + 3 H₂O", "free_energy_at_25_C_kJ_per_mol": {"ωB97M-V": 28.2, "PBE0-D3(BJ)": 40.7, "r²SCAN-D4": 33.9, "LC-ωPBE-D3(BJ)": 28.9, "ωB97M-V in C-PCM": 36.4}, "energy_without_thermal_terms_by_ωB97M-V_kJ_per_mol": -21.6, "centre": "Ge2", "centre's_charge": 0.67, "centre's_neighbours": [{"atoms": "Ge2–Ge3", "group": "GeH₄, which leaves", "length_ang": 4.192, "bond_order": 0, "charge": 0.38}, {"atoms": "Ge2–Ge1", "group": "GeH₃", "length_ang": 2.437, "bond_order": 0.97, "charge": 0.28}, {"atoms": "Ge2–O7", "group": "O(P)", "length_ang": 1.879, "bond_order": 0.61, "charge": -0.93, "hydrogen_bonds_accepted": 1}, {"atoms": "Ge2–H15", "group": "H", "length_ang": 1.534, "bond_order": 0.95, "charge": -0.07}, {"atoms": "Ge2–H16", "group": "H", "length_ang": 1.536, "bond_order": 0.95, "charge": -0.08}]}], "barrier": {"at_25_C_kJ_per_mol": {"ωB97M-V": 169.1, "PBE0-D3(BJ)": 168.2, "r²SCAN-D4": 166.1, "LC-ωPBE-D3(BJ)": 180.6, "ωB97M-V in C-PCM": 182.2}, "range_over_the_methods_kJ_per_mol": 16.1, "that_range_as_percent_of_ωB97M-V's_barrier": 10, "by_ωB97M-V_it_runs": "from the separate reactants to saddle 1", "its_parts_by_ωB97M-V_kJ_per_mol": {"energy_in_a_vacuum": 104.6, "the_continuum": 9.6, "zero_point_energy": -0.9, "thermal_enthalpy": -1.2, "minus_T_times_entropy": 57.0}, "the_same_rise_by_the_structures'_B3LYP-D4_kJ_per_mol": 175.3}, "rates": [{"celsius": 25, "barrier_by_ωB97M-V_kJ_per_mol": 169.1, "log10_of_the_rate_per_second_with_1_mol_per_L_of_etchant": {"ωB97M-V": -16.8, "PBE0-D3(BJ)": -16.7, "r²SCAN-D4": -16.3, "LC-ωPBE-D3(BJ)": -18.9, "ωB97M-V in C-PCM": -19.1}, "log10_of_the_dilute_rate_constant_from_the_separate_reactants_by_ωB97M-V_L_per_mol_s": -16.8}, {"celsius": 80, "barrier_by_ωB97M-V_kJ_per_mol": 179.9, "log10_of_the_rate_per_second_with_1_mol_per_L_of_etchant": {"ωB97M-V": -13.7, "PBE0-D3(BJ)": -13.6, "r²SCAN-D4": -13.3, "LC-ωPBE-D3(BJ)": -15.5, "ωB97M-V in C-PCM": -15.7}}, {"celsius": 160, "barrier_by_ωB97M-V_kJ_per_mol": 195.8, "log10_of_the_rate_per_second_with_1_mol_per_L_of_etchant": {"ωB97M-V": -10.7, "PBE0-D3(BJ)": -10.5, "r²SCAN-D4": -10.3, "LC-ωPBE-D3(BJ)": -12.1, "ωB97M-V in C-PCM": -12.2}}], "another_path": {"mechanism": "direct: no adduct of the new group was found to lie on the path", "points": ["the reactants' complex", {"point": "saddle 3", "what": "Between the two ends of its descents, Ge2–O8 forms, Ge2–Ge3 breaks, H26 moves from O4 to O10, H27 moves from O11 to Ge3 and H28 moves from O10 to O11.", "unstable_mode_per_cm": "60i", "that_mode_mostly_changes": ["Ge3–H27", "Ge2–Ge3", "O10–H28"], "free_energy_at_25_C_kJ_per_mol": {"ωB97M-V": 169.6, "PBE0-D3(BJ)": 168.6, "r²SCAN-D4": 164.4, "LC-ωPBE-D3(BJ)": 179.3, "ωB97M-V in C-PCM": 181.5}, "energy_without_thermal_terms_by_ωB97M-V_kJ_per_mol": 114.8, "centre": "Ge2", "centre's_charge": 0.62, "centre's_neighbours": [{"atoms": "Ge2–Ge3", "group": "GeH₃, which leaves", "length_ang": 3.423, "bond_order": 0.11, "charge": -0.29}, {"atoms": "Ge2–Ge1", "group": "GeH₃", "length_ang": 2.434, "bond_order": 0.97, "charge": 0.28, "angle_from_the_leaving_atom": 80}, {"atoms": "Ge2–O8", "group": "O(P)", "length_ang": 1.925, "bond_order": 0.55, "charge": -0.95, "hydrogen_bonds_accepted": 0, "angle_from_the_leaving_atom": 177}, {"atoms": "Ge2–H15", "group": "H", "length_ang": 1.533, "bond_order": 0.95, "charge": -0.07, "angle_from_the_leaving_atom": 81}, {"atoms": "Ge2–H16", "group": "H", "length_ang": 1.529, "bond_order": 0.94, "charge": -0.08, "angle_from_the_leaving_atom": 78}], "other_changing_bonds": [{"atoms": "Ge3–H27", "length_ang": 2.125, "bond_order": 0.27}, {"atoms": "O10–H28", "length_ang": 1.489, "bond_order": 0.21}, {"atoms": "O11–H27", "length_ang": 1.07, "bond_order": 0.59}, {"atoms": "O11–H28", "length_ang": 1.046, "bond_order": 0.61}]}, "the products' complex"], "barrier_at_25_C_kJ_per_mol": {"ωB97M-V": 169.6, "PBE0-D3(BJ)": 168.6, "r²SCAN-D4": 164.4, "LC-ωPBE-D3(BJ)": 179.3, "ωB97M-V in C-PCM": 181.5}}, "net_reaction": {"about": "That bond's reaction with the neutral reagent, between separate molecules in the continuum with no explicit water, each at 1 mol/L but for water, which is pure. Against eight measured equilibria, ωB97M-V's net reactions are 28 kJ/mol (109%) too favourable for the four in which HF replaces a borate's OH, and 6 (47%) off on average for the rest.", "smiles": "O=P(O)(O)O + [GeH3][GeH2][GeH3] >> O=P(O)(O)[O][GeH2][GeH3] + [GeH4]", "free_energy_at_25_C_kJ_per_mol": {"ωB97M-V": -7.4, "PBE0-D3(BJ)": 5.5, "r²SCAN-D4": -0.3, "LC-ωPBE-D3(BJ)": -5.1, "CCSD(T)": -0.8, "ωB97M-V in C-PCM": 5.0}, "energy_without_thermal_terms_by_ωB97M-V_kJ_per_mol": -6.9}, "starts_in_the_search": 9040, "series": ["Ge–GeH₃, with H or GeH₃ on the centre, in which what changes is the number of GeH₃ groups on the centre", "Ge(GeH₃)–GeH₃, with H or OH on the centre, in which what changes is the number of OH groups on the centre", "Ge(GeH₃)–GeH₃, with H or F on the centre, in which what changes is the number of F groups on the centre", "MH₂ with two M′H₃ groups, one of which leaves, in which what changes is the elements M and M′", "GeH₂(GeH₃)–GeH₃ with each etchant"], "structures_ang": {"the separate cluster": ["Ge 0.078 -1.775 1.013", "Ge -0.942 0.286 0.205", "Ge 0.616 1.564 -1.163", "H 1.325 -1.458 1.865", "H -0.905 -2.591 1.881", "H 0.518 -2.656 -0.175", "H -2.202 -0.053 -0.624", "H -1.400 1.145 1.406", "H -0.028 2.865 -1.689", "H 1.074 0.728 -2.376", "H 1.867 1.945 -0.344"], "the reactants' complex": ["Ge 1.975 1.622 2.094", "Ge 2.283 -0.419 0.800", "Ge 1.595 -2.399 2.042", "O -2.524 2.079 1.646", "P -1.974 1.249 0.555", "O -1.411 -0.111 1.102", "O -3.070 0.910 -0.530", "O -0.804 2.012 -0.179", "O -0.996 -2.022 -0.595", "O 0.115 1.166 -2.529", "O -2.083 -0.444 -2.561", "H 3.040 1.686 3.211", "H 0.586 1.664 2.757", "H 2.135 2.878 1.212", "H 3.781 -0.557 0.438", "H 1.509 -0.347 -0.533", "H 1.564 -3.645 1.129", "H 0.192 -2.215 2.652", "H 2.585 -2.675 3.193", "H -1.302 0.113 -2.791", "H -1.218 -0.856 0.433", "H -2.761 0.385 -1.333", "H 0.969 0.709 -2.450", "H -0.043 -2.087 -0.768", "H 0.265 1.894 -3.154", "H -0.456 1.648 -1.045", "H -1.378 -1.628 -1.413", "H -2.572 -0.606 -3.383"], "saddle 1": ["Ge 0.229 -1.076 -2.355", "Ge -1.263 -1.139 -0.432", "Ge 1.406 -3.317 0.458", "O -3.394 2.572 -0.878", "P -2.117 1.815 -0.332", "O -0.842 2.341 -0.922", "O -2.175 1.998 1.221", "O -2.433 0.352 -0.705", "O 1.814 -0.047 1.234", "O -0.130 1.402 2.645", "O 1.546 1.861 -0.410", "H 0.416 -2.510 -2.877", "H -0.458 -0.225 -3.443", "H 1.594 -0.470 -2.008", "H -0.760 -0.824 0.974", "H -2.294 -2.275 -0.444", "H 1.765 -4.229 1.720", "H 0.078 -4.127 0.087", "H 2.333 -4.104 -0.576", "H -3.384 3.538 -0.756", "H 0.523 2.028 -0.602", "H -1.328 1.767 1.754", "H 1.654 -0.997 0.938", "H 2.695 -0.047 1.641", "H 0.535 0.836 2.189", "H 0.358 2.194 2.921", "H 1.971 1.643 -1.259", "H 1.664 1.041 0.217"], "intermediate 1": ["Ge 2.599 -3.154 1.881", "Ge 0.747 -3.996 0.535", "Ge 0.303 3.025 1.039", "O 0.443 -0.778 -0.780", "P -0.523 -1.170 0.294", "O -1.999 -0.756 0.011", "O -0.102 -0.596 1.713", "O -0.609 -2.693 0.538", "O 0.878 1.536 -1.704", "O -1.289 2.119 -3.080", "O -2.580 1.630 -0.647", "H 3.689 -4.240 1.917", "H 3.153 -1.872 1.240", "H 2.099 -2.863 3.305", "H 1.036 -4.192 -0.962", "H -0.037 -5.179 1.120", "H 0.355 1.927 2.210", "H -1.264 3.303 1.211", "H 0.785 4.227 1.954", "H -2.182 1.842 -1.522", "H -2.191 0.225 -0.257", "H 0.089 0.372 1.763", "H 0.796 2.146 -0.854", "H 0.701 0.581 -1.345", "H -1.499 1.517 -3.813", "H 0.090 1.774 -2.289", "H -2.162 2.252 -0.021", "H -1.327 3.013 -3.458"], "saddle 2": ["Ge 2.587 -3.167 1.914", "Ge 0.760 -4.018 0.542", "Ge 0.288 2.987 1.028", "O 0.445 -0.804 -0.796", "P -0.516 -1.201 0.275", "O -1.997 -0.792 -0.002", "O -0.099 -0.626 1.699", "O -0.605 -2.724 0.527", "O 0.887 1.595 -1.666", "O -1.324 2.161 -3.087", "O -2.603 1.589 -0.682", "H 3.685 -4.245 1.963", "H 3.143 -1.879 1.285", "H 2.067 -2.883 3.333", "H 1.073 -4.210 -0.951", "H -0.023 -5.206 1.115", "H 0.375 1.951 2.236", "H -1.234 3.388 1.232", "H 0.961 4.214 1.751", "H -2.197 1.819 -1.550", "H -2.192 0.183 -0.278", "H 0.109 0.335 1.738", "H 0.725 2.207 -0.686", "H 0.723 0.641 -1.360", "H -1.516 1.569 -3.834", "H 0.114 1.828 -2.255", "H -2.225 2.228 -0.051", "H -1.410 3.061 -3.442"], "the products' complex": ["Ge -1.999 -2.976 -1.098", "Ge -2.204 -0.630 -0.472", "Ge -1.171 3.388 0.133", "O 1.628 1.160 -1.327", "P 0.596 0.014 -1.615", "O 1.319 -1.372 -1.413", "O -0.481 0.121 -0.473", "O 0.050 0.125 -2.986", "O 1.684 -2.187 1.030", "O 0.617 0.109 2.102", "O 2.810 1.263 0.972", "H -1.048 -3.681 -0.117", "H -1.458 -3.090 -2.532", "H -3.398 -3.613 -1.016", "H -2.598 -0.369 0.988", "H -2.989 0.267 -1.441", "H -1.128 3.114 -1.378", "H 0.216 3.150 0.751", "H -2.202 2.463 0.801", "H 3.550 0.638 1.029", "H 1.488 -1.673 -0.457", "H 0.061 0.249 1.306", "H 1.333 -1.450 1.583", "H -1.583 4.854 0.371", "H 0.067 0.321 2.870", "H 2.108 0.889 1.557", "H 2.105 1.168 -0.426", "H 2.624 -2.253 1.259"], "saddle 3": ["Ge -0.475 -1.968 -1.491", "Ge 0.116 -1.245 0.757", "Ge 3.242 -1.804 -0.520", "O -2.370 0.724 -0.265", "P -2.554 0.261 1.140", "O -4.035 -0.274 1.320", "O -2.436 1.411 2.207", "O -1.598 -0.884 1.556", "O -0.231 2.754 1.925", "O -0.099 2.059 -0.782", "O 1.957 0.866 -1.648", "H -0.270 -0.828 -2.500", "H 0.385 -3.179 -1.892", "H -1.959 -2.386 -1.479", "H 0.591 -2.326 1.734", "H 0.799 0.104 0.981", "H 3.868 -2.476 -1.812", "H 2.860 -3.141 0.232", "H 4.595 -1.509 0.252", "H 1.770 0.618 -2.573", "H -4.243 -0.654 2.193", "H -1.579 1.959 2.143", "H -0.350 3.710 2.039", "H -0.064 2.624 0.963", "H -0.300 2.787 -1.391", "H -0.947 1.542 -0.677", "H 2.242 -0.039 -1.153", "H 1.084 1.292 -1.259"]}, "run_times": ["search by a learned potential (OrbMol-v2) plus a model of solvation (28 atoms): 581 s on 32 vCPUs (AMD EPYC).", "convergence of saddles, with the descents to their ends, by B3LYP-D4 in C-PCM water, in PySCF, 3 runs (28 atoms): 1,072 to 1,504 s each on 16 vCPUs (AMD EPYC, Intel Xeon).", "relaxation of the lowest candidates by B3LYP-D4 in C-PCM water, in PySCF, 4 runs (28 atoms): 95 to 2,446 s each on 16 vCPUs (AMD EPYC).", "vibrations by B3LYP-D4 in C-PCM water, in PySCF, 6 runs (28 atoms): 693 to 1,463 s each on 32 vCPUs (AMD EPYC, Intel Xeon).", "search by a learned potential (OrbMol-v2) plus a model of solvation, 3 runs (11 to 17 atoms): 83 to 428 s each on 16 vCPUs (AMD EPYC, Intel Xeon).", "relaxation of the lowest candidates by B3LYP-D4 in C-PCM water, in PySCF, 4 runs (5 to 17 atoms): 34 to 276 s each on 4 vCPUs (AMD EPYC).", "vibrations by B3LYP-D4 in C-PCM water, in PySCF, 3 runs (5 to 11 atoms): 17 to 227 s each on 4 vCPUs (AMD EPYC).", "vibrations by B3LYP-D4 in C-PCM water, in PySCF, 2 runs (14 to 17 atoms): 200 to 212 s each on 16 vCPUs (AMD EPYC).", "search by a learned potential (OrbMol-v2) plus a model of solvation, 2 runs (5 to 8 atoms): 15 to 161 s each on 4 vCPUs (AMD EPYC).", "relaxation of the lowest candidates by B3LYP-D4 in C-PCM water, in PySCF (14 atoms): 237 s on 8 vCPUs (AMD EPYC).", "def2-TZVPD single points in PySCF, in four functionals in SMD water, and in ωB97M-V also in C-PCM and a vacuum, 6 runs (28 atoms): 627 to 1,065 s each on 8 vCPUs (AMD EPYC, Intel Xeon).", "def2-TZVPD single points in PySCF, in four functionals in SMD water, and in ωB97M-V also in C-PCM and a vacuum, 5 runs (5 to 17 atoms): 25 to 306 s each on 4 vCPUs (AMD EPYC)."]}